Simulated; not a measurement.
{"formula": "SnGe7Te8", "space_group": "R3m", "property": "core-level shift in X-ray photoemission", "of": {"line": "Te 3d", "reference": "NiTe₂, in space group 164"}, "method": {"name": "r²SCAN without spin–orbit coupling, with a core electron taken out of one atom in a supercell of 64 atoms, and the valence electrons relaxed (ΔSCF). Our own script subtracts the reference crystal's result", "program": "VASP 6.6.1, with our DFT code and pydefect 0.10.1 for a charged supercell's images", "known_error": "In our tests on 31 lines of mostly covalent crystals with a gap and no oxygen or halogen, it missed the measured shifts by 0.3 eV on average, usually too high, and by about 0.9 in diamond, AlN and ZnS, while in ionic oxides most shifts were about 1 eV too high."}, "notes": ["The hole leaves the supercell charged. The screening part includes a correction of +0.05 eV for its periodic images, with the electrons' permittivity of 31.5 to 39.0 that our DFT code gives in r²SCAN.", "Counted from the valence band's top, as the known error's measurements of such crystals are too, a shift tells as much of that top as of the atom's charge. Counted from the Fermi level, as most spectra are, the line would lie higher by up to that top's real distance from the conduction band. The top is r²SCAN's, whose error differs between kinds of state, so a small shift between two crystals with unlike tops may be the functional's.", "If the valence band's top is mainly of the p states of Te, spin–orbit coupling would raise it, and the shift with it, by tenths of an eV.", "The sites of Te are numbered as the structure lists them, and a value without a site is the mean over its atoms.", "A positive shift is a higher binding energy than the reference's. The initial-state part is from the level's depth in the ground state, and the screening part is positive where the hole is screened less well than in the reference. Satellites, vibrations and surfaces are left out.", "The level's depth is from the crystal's own cell, and the screening part from two runs of the supercell with the same settings, with the hole and without. There the hole's atom is a species of its own, and the others may have softer PAW files.", "The reference was calculated at its measured structure."], "caution": "The crystal's structure or ground state is in some doubt; see the notes after the results.", "values": {"binding_energy_from_the_valence_band_top_eV": 572.91, "binding_energy_shift_eV": 0.29, "initial_state_part_eV": -0.13, "screening_part_eV": 0.43, "binding_energy_from_the_valence_band_top_by_site_eV": {"Te1": 572.92, "Te2": 572.92, "Te3": 572.9, "Te4": 572.92}, "binding_energy_shift_by_site_eV": {"Te1": 0.3, "Te2": 0.3, "Te3": 0.28, "Te4": 0.3}, "initial_state_part_by_site_eV": {"Te1": -0.12, "Te2": -0.12, "Te3": -0.15, "Te4": -0.13}, "screening_part_by_site_eV": {"Te1": 0.42, "Te2": 0.42, "Te3": 0.43, "Te4": 0.42}, "counted_from": "the valence band's top", "reference_counted_from": "the Fermi level"}, "structure": {"cell": {"a": 8.415, "c": 21.837}, "sites": [["Sn", "3a", 0, 0, 0], ["Ge", "3a", 0, 0, 0.4979], ["Ge", "9b", 0.1672, 0.8328, 0.3267], ["Ge", "9b", 0.1662, 0.8338, 0.8279], ["Te", "3a", 0, 0, 0.2611], ["Te", "3a", 0, 0, 0.7614], ["Te", "9b", 0.1619, 0.8381, 0.5923], ["Te", "9b", 0.1685, 0.8315, 0.0964]], "relaxed_in": "r²SCAN+rVV10", "starting_structure": "an ordered model of a disordered alloy, made by putting other elements into a structure from the Materials Project or the Crystallography Open Database and relaxing it with the learned potential PET-OMat"}, "ground_state": {"method": "r²SCAN+rVV10", "program": "our DFT code", "energy_above_hull_meV_per_atom": 30, "magnetic_order": "none"}, "notes_on_the_results": {"notes": ["The remaining notes are on the crystal's structure and ground state.", "In r²SCAN+rVV10, a gap as narrow as this crystal's is often half the real one, or less."]}, "run_times": {"this_property": ["Our DFT code, r²SCAN DFPT permittivity and Born charges with their ground state (16 atoms, 108 k-points, 768-point k-mesh for the density and further k-points of its own for the field's response): 12 min on 16 vCPUs (AMD EPYC).", "pydefect, image-charge correction: 1 s on 4 vCPUs (Intel Xeon).", "Its runs, timed or not, include those on its reference."]}}